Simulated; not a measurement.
{"fragment": "CH3C(CH2)N", "formula": "C3H5N", "face": "θ-CuAl₂(001)", "about": "Part of a network of reactions for the thermal atomic layer deposition of CuAl2 on itself. The slab was cut from the crystal at rev-vdW-DF2's lattice (a = 6.044, c = 4.870 Å), and is 7.1 Å thick, with its lowest 55% of atoms held and Al outermost. In rev-vdW-DF2 it had the lowest surface energy of 29 endings of 9 low-index faces that aren't polar, each in its smallest cell, at chemical potentials midway between those of the film's equilibria with its two neighbouring solids. In rev-vdW-DF2's tests of this slab with Cl, CO and an adatom, a finer k-mesh than the energies' moved an energy of adsorption by up to 0.07 eV (5.8%), a wider cell (where the site was the same) by 0.02 eV (1.8%), and more held layers by 0.10 eV (8.0%), where the percentages are of those energies' mean size. The film is taken to be this form of the crystal, though it may grow in another, or be amorphous.", "method": "Plane-wave PAW DFT. rev-vdW-DF2 made the structures and vibrations, from starts that learned potentials proposed, and r²SCAN+rVV10, optB88-vdW and RPBE are single points on those structures. optB88-vdW is close kin to rev-vdW-DF2, so their agreement shows little, and RPBE has no dispersion, so it binds large fragments too weakly. A star marks what is adsorbed. Each fragment is alone in its cell on a clean face, where a film that grows is crowded and rough. Energies are electronic, with no zero-point energy unless they say so. The slab is Al64Cu24, with its lowest 48 atoms held, in a cell of 1.46 nm² by 25 Å, with a dipole correction. Its k-mesh is 3×3 for structures and 3×3 for energies, which are extrapolated from a Gaussian smearing of 0.2 eV. Each energy had a search for lower electronic states. rev-vdW-DF2's also tested for a magnet, and the other methods have spin only where it found one. Free molecules and solids were relaxed in rev-vdW-DF2 too, in cells and meshes of their own, and each method has one cutoff for them and the slab. Atoms count as bonded within 1.22 times the sum of their covalent radii plus 0.1 Å, and hollows of different stacking aren't told apart. Wavenumbers are with the slab held still, so by the reduced mass the stretch of a bond to one of its atoms is too low, by up to about half where that atom is much the lighter.", "search": "The learned potential PET-MAD relaxed 112 starts, which were made by docking it at random sites. It then tried 64 changes to the lowest. Another learned potential relaxed 144 more starts. DFT relaxed 5 of the proposed structures.", "known_errors": ["Against 9 binding energies of H, O and small molecules on Ru, Rh and Ir, derived from measurements, the mean absolute error was 0.33 eV (29% of the mean size) in rev-vdW-DF2, 0.49 (43%) in r²SCAN+rVV10, 0.33 (29%) in optB88-vdW and 0.29 (25%) in RPBE. In rev-vdW-DF2, all of them were too strong. RPBE's error is mostly that of NH₃ and two alkanes, which it binds too weakly or not at all. In rev-vdW-DF2, 7 differences between them of over 0.2 eV (0.61 on average) were 25% off, and 100% had the right sign. So rev-vdW-DF2 missed our pass mark (0.2 eV and 25%, with differences under 50% off and 85% right in sign). Trends between faces are barely tested. No measured case had a halogen, a precursor or a large ligand, or was on Mo or a compound.", "A random 75 early fragments were searched again, about three times as hard and from another seed. In rev-vdW-DF2 that found a state over 0.1 eV lower (3% of a mean formation energy) in 6 of them, by at most 0.8 eV. The larger ones among them had had about 50 to 65 starts on PET-MAD, where later ones have 112."], "first_starts_that_became_something_else_on_PET-MAD": {"cyclo[C(CH3)CH2N]*": 2}, "formation_energy_eV": {"reaction": "3 CH4(g) + NH3(g) → CH3C(CH2)N* + 5 H2(g)", "rev-vdW-DF2": 1.75, "r²SCAN+rVV10": 1.99, "optB88-vdW": 1.6, "RPBE": 2.96, "range": "1.36 eV, 66% of their mean size (0.39 eV without RPBE)", "signs": "agree"}, "in_rev-vdW-DF2": {"bonded": "C to 1 Al; N to 2 Al", "bonds_to_the_slab_Å": {"C1–Al(s)": [2.2], "N9–Al(s)": [1.9, 1.9]}, "own_bonds_Å": {"C1–H2": 1.09, "C1–H3": 1.09, "C1–C4": 1.42, "C4–C5": 1.51, "C5–H6": 1.1, "C5–H7": 1.1, "C5–H8": 1.1, "C4–N9": 1.35}, "bader_charge_e": -1.69, "bader_charges_e": {"C1": -0.46, "H2": 0.02, "H3": 0.02, "C4": 0.47, "C5": 0.0, "H6": 0.03, "H7": -0.01, "H8": 0.02, "N9": -1.79}, "work_function_eV": {"clean": 4.06, "with_it": 3.76}, "largest_move_of_a_slab_atom_Å": 0.28, "wavenumbers_cm-1": "101 103 129 184 268 279 366 466 557 618 704 822 868 970 984 1047 1280 1344 1365 1408 1421 1453 2916 2974 2999 3012 3084", "poses_and_their_eV_above_it_on_the_structures_mesh": [["C to 1 Al; N to 2 Al", 0.0], ["C to 1 Al; N to 2 Al", 0.07], ["N to 3 Al", 0.09], ["N to 3 Al", 0.11], ["C to 1 Al (×2); N to 3 Al", 0.12]], "structure_Å": "C1 0.00 0.00 2.27; H2 -0.83 -0.69 2.09; H3 0.67 -0.31 3.08; C4 -0.25 1.39 2.12; C5 0.61 2.34 2.91; H6 0.12 2.51 3.88; H7 0.71 3.32 2.42; H8 1.61 1.93 3.10; N9 -1.13 1.89 1.23; Al(s) 0.89 -0.21 0.27; Al(s) -2.24 0.88 0.06; Al(s) -0.27 3.00 -0.06"}, "run_times": ["a search for a fragment's poses with the learned potential PET-MAD (97 atoms): 439 s on 16 vCPUs (AMD EPYC).", "relaxations with a learned potential, and not DFT (97 atoms): 19 s on one shared H100.", "rev-vdW-DF2 relaxation of a slab, 6 runs (88 to 97 atoms): 45 to 349 s each on 16 vCPUs (AMD EPYC).", "rev-vdW-DF2 single point on a slab, with a search for lower electronic states, 3 runs (88 to 97 atoms): 29 to 365 s each on 16 vCPUs (AMD EPYC).", "r²SCAN+rVV10 single point on a slab, with a search for lower electronic states, 2 runs (88 to 97 atoms): 112 to 130 s each on 16 vCPUs (AMD EPYC).", "optB88-vdW single point on a slab, with a search for lower electronic states, 2 runs (88 to 97 atoms): 32 to 132 s each on 16 vCPUs (AMD EPYC, Intel Xeon).", "RPBE single point on a slab, with a search for lower electronic states, 2 runs (88 to 97 atoms): 34 to 58 s each on 16 vCPUs (AMD EPYC, Intel Xeon).", "rev-vdW-DF2 force constants of an adsorbate by finite differences in the DFT code, 2 runs (97 atoms): 668 to 1,669 s each on 16 vCPUs (AMD EPYC, Intel Xeon)."]}